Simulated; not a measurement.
{"formula": "Ti5MoC6", "space_group": "C2/m", "property": "surface energy and work function", "of": {"face": "(1 0 -1)", "termination": "Ti5MoC6, with Ti5MoC6 at 2.16 Å beneath it as cut"}, "method": {"name": "r²SCAN on a slab", "program": "dft", "known_error": "In our r²SCAN tests, work functions were 0.2 eV too low on average and up to 0.7 (37 faces of 16 crystals), and five elements' mean surface energies within 21% of measurement; compounds' are untested."}, "notes": ["The surface stress is rough: in our test on one face of a metal, it went from 0.8 to 1.9 N/m with the mesh and the thickness.", "The cut breaks 28.5 Ti–Ti (3.04 to 3.06 Å), 17.8 Ti–C (2.16 to 2.17 Å), 14.3 Ti–Mo (3.06 Å) and 3.6 Mo–C (2.16 Å) bonds per nm², for the two new faces together.", "The slab is bare and stoichiometric. A learned potential (PET-OMat) chose its cut and starting positions, from which r²SCAN relaxed it. A reconstruction may have been missed, and no other thickness was tried."], "values": {"surface_energy_J_per_m2": 1.58, "work_function_eV": 4.03, "tensile_surface_stress_averaged_over_directions_N_per_m": 3.4, "outer_atoms_move_out_from_slab_middle_A": {"C": 0.02, "Ti": -0.09, "Mo": -0.18}}, "structure": {"cell": {"a": 5.296, "b": 9.176, "c": 5.296, "beta": 109.46}, "sites": [["Ti", "2a", 0, 0, 0], ["Ti", "4g", 0, 0.3319, 0], ["Ti", "4h", 0, 0.1666, 0.5], ["Mo", "2d", 0, 0.5, 0.5], ["C", "4i", 0.2497, 0, 0.7502], ["C", "8j", 0.2498, 0.167, 0.2507]], "relaxed_in": "r²SCAN", "starting_structure": "a calculated one from the Alexandria database", "slab": {"atoms": 60, "thickness_A": 10.8, "surface_cell": {"a": 6.12, "b": 9.18, "gamma": 90.0}}}, "ground_state": {"method": "r²SCAN", "program": "dft", "energy_above_hull_meV_per_atom": 18, "magnetic_order": "none"}, "run_times": {"this_property": ["The learned potential PET-OMat, first guess at the structure, which DFT may not use (12 atoms): 11 s on 4 vCPUs (AMD EPYC).", "The learned potential PET-OMat, screening and relaxations of candidate slabs, 3 runs (at most 112 atoms): from 30 s (1 face) to 4.5 min (17 faces) on 16 vCPUs (AMD EPYC), summing to 5.5 min.", "r²SCAN relaxation in a fixed cell, 3 runs (cell with vacuum): from 29 s (36 atoms, 49 k-points, 4 steps) to 56 s (60 atoms, 30 k-points, 4 steps) on 16 vCPUs (AMD EPYC), summing to 2.1 min.", "r²SCAN single point, 6 runs: from 19 s (12 atoms, 1,620 k-points) to 68 s (60 atoms, 56 k-points, cell with vacuum) on 16 vCPUs (AMD EPYC), summing to 4.1 min.", "Together these used 3.1 vCPU-hours.", "These runs were for 3 cuts of its faces together."]}}